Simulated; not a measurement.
{"formula": "LuPtBi", "space_group": "F-43m", "property": "relaxed structure and ground state", "method": {"name": "r²SCANh", "program": "dft", "in_general": "The crystal is relaxed with density functional theory in a plane-wave PAW code, using r²SCANh, a hybrid of r²SCAN with a tenth of exact exchange, with spin. DFT starts from a learned potential's guess (PET-MAD or PET-OMat) where that lies near the starting structure, and from the starting structure too where the guess goes far. A few collinear magnetic orders are tried wherever a moment survives, and the relaxation keeps the starting symmetry unless such an order lowers it. All this is at 0 K, for perfectly ordered crystals, without zero-point energy, spin–orbit coupling, a Hubbard U or long-range dispersion forces. Here r²SCAN relaxes each crystal first and searches its magnetic orders. r²SCANh then relaxes it again on a coarser k-mesh, and its energy is corrected to the usual mesh by the change that r²SCAN shows between the two. That leaves an error of about 2 meV per atom in an insulator, and up to 20 in a metal. Where both functionals give a crystal no moments and a gap of over 0.15 eV, and r²SCAN shows that the coarser mesh displaces its structure, that is corrected in the same way."}, "notes": ["r²SCANh began from r²SCAN's result, and ran on a coarser k-mesh. Its energy is corrected to the usual mesh by the change that r²SCAN shows between the two, which in a metal leaves it uncertain by 5 to 20 meV per atom."], "caution": "Some of these results are doubtful; see the notes after them.", "values": {"volume_Å3_per_atom": 24.04, "density_g_per_cm3": 13.33, "formation_energy_eV_per_atom": -1.176, "magnetic_order": "none"}, "structure": {"cell": {"a": 6.608}, "sites": [["Lu", "4a", 0, 0, 0], ["Pt", "4c", 0.25, 0.25, 0.25], ["Bi", "4b", 0.5, 0.5, 0.5]], "relaxed_in": "r²SCANh", "starting_structure": "a calculated one from the Materials Project", "before_relaxation": {"space_group": "F-43m", "cell": {"a": 6.612}, "sites": [["Lu", "4a", 0, 0, 0], ["Pt", "4c", 0.25, 0.25, 0.25], ["Bi", "4b", 0.5, 0.5, 0.5]]}}, "notes_on_the_results": {"notes": ["Relaxed LuPtBi: space group F-43m, 3 atoms in the primitive cell, 24.04 Å³ per atom, 13.33 g/cm³", "Neighbours: Lu has 4 Pt at 2.86 Å and 6 Bi at 3.30 Å. Pt has 4 Lu at 2.86 Å and 4 Bi at 2.86 Å. Bi has 4 Pt at 2.86 Å and 6 Lu at 3.30 Å.", "Formation energy: −1.176 eV per atom, from hcp Lu (space group P6_3/mmc, ferromagnetic in the lowest state that our search found in r²SCANh, unlike the real metal), fcc Pt (space group Fm-3m, ferromagnetic in the lowest state that our search found in r²SCANh, unlike the real metal) and rhombohedral Bi (space group R-3m).", "Magnetism: no moments. No lower state with moments came from a search in r²SCAN, or from a start with high spins in r²SCANh.", "r²SCAN had relaxed the crystal to 24.19 Å³ per atom.", "Band gap (r²SCANh): not settled. The run ends with no gap, but an unscreened hybrid keeps a slight overlap of bands that its start had, so a gap of a few tenths of an eV isn't ruled out."]}, "run_times": {"this_calculation": ["r²SCAN single point, 6 runs (3 atoms): from 4 s (432 k-points, light settings) to 9 s (14×14×14 k-mesh) on 4 vCPUs (AMD EPYC), summing to 39 s.", "r²SCAN relaxation, 2 runs (3 atoms): 6 s (8×8×8 k-mesh, 4 steps) and 13 s (14×14×14 k-mesh, 3 steps) on 4 vCPUs (AMD EPYC).", "r²SCANh single point, 3 runs (3 atoms, 7×7×7 k-mesh): from 22 s to 57 s (spin-polarised) on 16 vCPUs (AMD EPYC), summing to 2.0 min.", "r²SCANh relaxation (3 atoms, 7×7×7 k-mesh, 4 steps): 70 s on 16 vCPUs (AMD EPYC).", "Together these used 55 vCPU-minutes."]}}